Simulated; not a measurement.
{"material": "amorphous Sn₆₁Al₂₁Mg₁₈ oxide", "family": "amorphous oxide semiconductors", "design": {"base": "Sn", "second": "Al", "second_percent": 21, "third": "Mg", "third_percent": 18, "fourth": null, "fourth_percent": 0}, "nominal_atomic_percent": {"Al": 7.73, "Mg": 6.63, "O": 63.17, "Sn": 22.47}, "method": "One cell of this glass, which learned potentials quenched from the melt and DFT then relaxed. One cell's values scatter about the glass's. Springs kept the hot anions from pairing. So fast a quench leaves more disorder than a real glass has, and the composition may really crystallise or unmix. VASP then calculated the cells in r²SCAN+rVV10 at one k-point, without spin. A cell counts as relaxed if no force is over 0.15 eV/Å. A learned potential proposes how the ions follow a strain or a field, and directions in which it slides are pinned. That can leave one cell's modulus a fifth too high. The moduli are Voigt's averages, an upper bound. Neighbours are counted within 1.32 times the cation's usual distance to its three nearest anions, and their means are over the cations. The mean bond length averages each kind of bond's median. The formation energy is from the elements' crystals and molecules, whose runs had their own cutoff and k-meshes, with no correction. The electrons' responses are plain r²SCAN's. The spectrum is of independent electrons on a finer mesh, with the empty bands raised by HSE06's shift. Tauc's line is fitted where α is 30,000 to 200,000 per cm, and no gap is given where it ends well below the cells' lowest transitions. The index is at 633 nm, from ε∞ in a finite field, with that spectrum's dispersion.", "check_against_measurements": {"summary": "Against measurements on dense films and bulk glasses of oxides and oxynitrides, this method's mean error, and its root-mean-square error in a change, were: density 1% low and 5% (45 cases); Young's modulus 18% low and 21% (29 cases); index 1% high and 3% (34 cases); dielectric constant κ 3% low and 37% (76 cases); Tauc gap 13% low and 23% (31 cases, and 1 with no value). Over amorphous materials of all sorts, they were 1% high and 2% for 50 bond lengths, and 1% high and 13% for 53 coordination numbers. No formation energy or thermal conductivity was compared.", "properties": {"density": {"bar": "met", "least_change_taken_as_resolved": "12%"}, "Young's modulus": {"bar": "missed, with an error in a change of 21% (23% among films), against a bar of 11% and 64% for predicting no change", "least_change_taken_as_resolved": "26%"}, "refractive index": {"bar": "missed, with an error in a change of 4.1% among films, against a bar of 3.5% and 19% for predicting no change", "least_change_taken_as_resolved": "7%"}, "dielectric constant κ": {"bar": "missed, with an error in a change of 37% (45% among films), against a bar of 15% and 90% for predicting no change", "least_change_taken_as_resolved": "57%"}, "mean bond length": {"bar": "missed, with an error in a change of 2.7% among films, against a bar of 2% and 22% for predicting no change", "least_change_taken_as_resolved": "4%"}, "mean coordination number": {"bar": "missed, with an error in a change of 13% (15% among films), against a bar of 10% and 69% for predicting no change", "least_change_taken_as_resolved": "17%"}}}, "atoms_in_the_cell": {"Al": 8, "Mg": 7, "O": 65, "Sn": 23}, "density_g_per_cm3": 5.607, "youngs_modulus_gpa": 149.723, "mean_coordination": 5.553, "mean_bond_length_angstrom": 2.018, "formation_energy_ev_per_atom": -2.199, "bulk_modulus_gpa": 124.838, "shear_modulus_gpa": 57.581, "failures": [], "structure_from_the_learned_potential": {"cubic_cell_side_angstrom": 10.741, "positions_angstrom": {"Al": [[3.33, 1.55, 8.872], [7.951, 0.095, 2.994], [5.61, 7.545, 2.489], [5.641, 6.559, 8.874], [2.699, 4.852, 6.498], [0.609, 6.821, 3.702], [8.425, 5.538, 2.87], [5.757, 3.932, 10.324]], "Mg": [[2.662, 8.849, 2.265], [4.233, 3.005, 4.607], [9.767, 0.987, 5.596], [3.027, 4.162, 9.998], [9.776, 5.519, 5.683], [5.258, 9.472, 8.16], [3.851, 7.043, 0.076]], "O": [[9.758, 10.586, 7.462], [4.587, 4.829, 3.867], [6.04, 7.558, 4.333], [6.002, 2.535, 3.794], [1.051, 7.608, 2.185], [2.161, 5.151, 0.763], [4.15, 1.02, 1.288], [8.438, 3.766, 2.515], [1.839, 7.345, 10.136], [9.96, 2.347, 7.267], [8.214, 9.009, 2.559], [10.179, 7.77, 8.036], [2.214, 2.232, 10.271], [2.747, 2.953, 2.887], [4.59, 2.83, 9.345], [9.039, 5.263, 7.503], [7.03, 6.419, 2.188], [7.352, 6.872, 9.612], [2.403, 3.342, 5.505], [0.784, 1.423, 4.754], [0.338, 2.729, 1.929], [4.528, 9.285, 6.347], [4.723, 4.154, 6.366], [9.855, 3.757, 4.815], [0.925, 7.771, 5.15], [9.319, 5.978, 1.277], [4.873, 5.478, 10.021], [3.104, 8.988, 4.132], [10.639, 5.513, 9.734], [6.769, 4.141, 8.826], [9.293, 0.365, 10.011], [4.021, 6.844, 2.046], [6.245, 10.313, 9.749], [4.181, 1.561, 7.162], [6.653, 0.509, 1.822], [2.593, 4.957, 8.287], [1.378, 10.569, 1.764], [9.537, 9.748, 4.93], [0.938, 10.348, 9.778], [1.797, 1.651, 7.879], [1.979, 8.0, 7.732], [6.091, 8.169, 0.771], [6.282, 6.464, 7.207], [1.639, 10.05, 6.362], [1.492, 5.253, 3.532], [9.766, 8.347, 0.218], [9.663, 6.413, 3.808], [7.333, 3.184, 6.375], [4.642, 3.827, 1.128], [7.014, 2.927, 0.492], [4.991, 9.296, 2.614], [9.718, 2.867, 9.869], [3.83, 0.987, 4.569], [7.3, 9.004, 7.675], [7.29, 1.642, 8.28], [9.276, 0.673, 1.778], [3.484, 9.076, 0.471], [3.588, 6.374, 5.891], [4.485, 7.881, 9.024], [7.426, 5.164, 4.517], [0.943, 5.488, 6.432], [3.71, 10.576, 8.973], [6.857, 10.199, 4.506], [8.8, 7.402, 5.928], [8.537, 1.367, 4.132]], "Sn": [[9.141, 2.603, 1.046], [2.813, 8.246, 5.917], [0.974, 6.25, 8.285], [0.869, 3.294, 3.978], [2.143, 1.674, 1.43], [5.692, 2.825, 7.547], [5.673, 2.264, 1.885], [5.287, 10.057, 0.733], [0.044, 1.238, 8.749], [8.002, 7.502, 0.754], [4.853, 10.005, 4.493], [2.376, 1.183, 5.976], [5.573, 5.803, 5.372], [7.94, 10.572, 8.673], [10.59, 8.964, 6.431], [7.859, 3.173, 4.446], [8.221, 7.094, 7.816], [10.434, 10.131, 0.715], [8.56, 3.444, 8.14], [0.471, 6.426, 0.634], [2.523, 9.09, 9.397], [7.972, 8.473, 4.505], [3.294, 4.987, 2.406]]}}, "structure_relaxed_by_dft": {"cubic_cell_side_angstrom": 10.717, "positions_angstrom": {"Al": [[3.334, 1.544, 8.846], [7.939, 0.085, 2.996], [5.575, 7.521, 2.48], [5.62, 6.542, 8.855], [2.707, 4.836, 6.483], [0.573, 6.849, 3.667], [8.376, 5.52, 2.856], [5.734, 3.929, 10.315]], "Mg": [[2.628, 8.856, 2.262], [4.233, 2.996, 4.607], [9.747, 0.951, 5.582], [3.005, 4.146, 9.975], [9.753, 5.536, 5.68], [5.261, 9.468, 8.144], [3.85, 7.049, 0.081]], "O": [[9.754, 10.566, 7.45], [4.568, 4.815, 3.862], [6.037, 7.537, 4.308], [5.991, 2.538, 3.807], [1.003, 7.635, 2.15], [2.129, 5.109, 0.765], [4.126, 1.027, 1.289], [8.406, 3.756, 2.517], [1.832, 7.31, 10.112], [9.958, 2.357, 7.258], [8.24, 8.977, 2.494], [10.162, 7.756, 8.039], [2.183, 2.212, 10.231], [2.731, 2.948, 2.888], [4.569, 2.826, 9.335], [9.029, 5.256, 7.491], [6.986, 6.388, 2.162], [7.326, 6.829, 9.601], [2.402, 3.339, 5.483], [0.777, 1.423, 4.742], [0.33, 2.729, 1.917], [4.532, 9.26, 6.337], [4.709, 4.152, 6.368], [9.83, 3.805, 4.78], [0.915, 7.751, 5.13], [9.289, 5.949, 1.272], [4.848, 5.473, 10.011], [3.12, 8.946, 4.116], [10.598, 5.469, 9.7], [6.751, 4.139, 8.822], [9.301, 0.38, 10.003], [3.98, 6.834, 2.047], [6.253, 10.304, 9.745], [4.199, 1.546, 7.143], [6.632, 0.511, 1.835], [2.587, 4.938, 8.267], [1.366, 10.547, 1.779], [9.542, 9.703, 4.899], [0.948, 10.317, 9.771], [1.815, 1.634, 7.847], [1.97, 7.977, 7.707], [6.058, 8.148, 0.758], [6.271, 6.448, 7.194], [1.647, 10.025, 6.342], [1.433, 5.27, 3.49], [9.718, 8.325, 0.16], [9.565, 6.511, 3.781], [7.326, 3.197, 6.374], [4.62, 3.82, 1.138], [6.992, 2.921, 0.498], [4.99, 9.276, 2.601], [9.706, 2.874, 9.863], [3.847, 0.971, 4.549], [7.293, 8.98, 7.702], [7.289, 1.641, 8.27], [9.249, 0.664, 1.779], [3.457, 9.061, 0.477], [3.582, 6.358, 5.868], [4.471, 7.873, 8.999], [7.406, 5.163, 4.506], [0.943, 5.471, 6.405], [3.725, 10.555, 8.983], [6.892, 10.111, 4.469], [8.781, 7.391, 5.945], [8.517, 1.361, 4.135]], "Sn": [[9.112, 2.592, 1.051], [2.809, 8.224, 5.899], [0.964, 6.224, 8.264], [0.862, 3.295, 3.971], [2.129, 1.672, 1.422], [5.694, 2.822, 7.542], [5.655, 2.262, 1.897], [5.26, 10.044, 0.728], [0.073, 1.253, 8.738], [7.971, 7.485, 0.745], [4.881, 9.958, 4.481], [2.383, 1.17, 5.946], [5.562, 5.793, 5.361], [7.945, 10.555, 8.673], [10.576, 8.939, 6.43], [7.849, 3.168, 4.452], [8.209, 7.079, 7.822], [10.408, 10.082, 0.725], [8.554, 3.447, 8.143], [0.466, 6.386, 0.62], [2.523, 9.06, 9.365], [8.032, 8.375, 4.423], [3.27, 4.979, 2.404]]}}, "run_times": ["melt and quench on the learned potential PET-MAD-S 1.6 (with VASP's single points, to correct its pressure), 6 runs (101 to 103 atoms): 3,691 to 4,917 s each on 16 vCPUs (AMD EPYC).", "r²SCAN+rVV10 relaxation in VASP, 6 runs (101 to 103 atoms): 361 to 2,819 s each on 16 vCPUs (AMD EPYC).", "r²SCAN response to a field in VASP, 4 runs (101 to 103 atoms): 1,392 to 2,432 s each on 16 vCPUs (AMD EPYC, Intel Xeon).", "r²SCAN+rVV10 force constants in VASP, 4 runs (101 to 103 atoms): 781 to 900 s each on 16 vCPUs (AMD EPYC).", "r²SCAN+rVV10 elastic constants in VASP, 6 runs (101 to 103 atoms): 916 to 1,452 s each on 16 vCPUs (AMD EPYC, Intel Xeon).", "HSE06 levels in VASP, 4 runs (101 to 103 atoms): 197 to 339 s each on 16 vCPUs (AMD EPYC, Intel Xeon).", "r²SCAN optical spectrum in VASP, 4 runs (101 to 103 atoms): 1,327 to 2,115 s each on 16 vCPUs (AMD EPYC, Intel Xeon)."]}